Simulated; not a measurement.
{"formula": "Al4B6O15", "space_group": "R3", "property": "second-order optical susceptibility", "method": {"name": "r²SCAN perturbation theory to third order, for the electrons at low frequency with the ions held", "program": "The DFT code, with our own scripts for the figures over directions", "known_error": "In our tests on 17 crystals with gaps over 1.5 eV in r²SCAN, a main entry was typically 15% from the one measured with infrared light and at worst 3 times it, in NaNO₂, and small entries were far rougher."}, "notes": ["The response has local fields but no excitons, and keeps r²SCAN's own gap, which is about 6.6 eV on its k-mesh, though a mesh can miss the band edges.", "d is half of χ⁽²⁾, in Voigt's notation with x along a and z along c. Symmetry, and Kleinman's at low frequency, gives the entries that aren't listed, and all change sign in the inverted crystal.", "A powder's d is Kurtz and Perry's root mean square over orientations, which ignores phase matching. The largest d is a size, without its sign.", "Miller's ratio is the powder's d over the cube of the mean linear susceptibility.", "The remaining notes are on the crystal's structure and ground state.", "The gap in r²SCAN is typically 20 to 30% too narrow, by our tests."], "structure": {"cell": {"a": 11.44, "c": 6.48}, "sites": [["Al", "3a", 0, 0, 0], ["Al", "9b", 0.0243, 0.7675, 0.0578], ["B", "9b", 0.185, 0.0422, 0.3136], ["B", "9b", 0.1968, 0.1356, 0.6579], ["O", "9b", 0.0578, 0.155, 0.1805], ["O", "9b", 0.0702, 0.6844, 0.2594], ["O", "9b", 0.1549, 0.1176, 0.8594], ["O", "9b", 0.1622, 0.0274, 0.5254], ["O", "9b", 0.1748, 0.7979, 0.8999]], "relaxed_in": "r²SCAN", "starting_structure": "a calculated one from the Materials Project"}, "values": {"powder_d_pm_per_V": 0.83, "largest_d_with_pump_and_harmonic_polarised_alike_pm_per_V": 1.2, "light_polarised_for_that_d": "along c", "d_pm_per_V": {"d33": 1.2, "d31": -0.74, "d11": -0.52, "d22": 0.01}, "refractive_indices_for_light_polarised": {"across c": 1.587, "along c": 1.647}, "miller_ratio_pm_per_V": 0.21}, "ground_state": {"method": "r²SCAN", "program": "dft", "energy_above_hull_meV_per_atom": 0, "magnetic_order": "none"}, "run_times": {"this_property": ["r²SCAN DFPT Raman tensors and χ⁽²⁾ with their ground state (25 atoms, 3×3×3 k-mesh, further k-points of its own for the field's response): 40 s on 16 vCPUs (AMD EPYC)."]}}